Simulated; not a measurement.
{"material": "amorphous Ge₀.₇Al₀.₃O₁.₈₅ on GaN", "family": "amorphous insulators on GaN and silicon carbide", "design": {"channel": "GaN", "host": "Ge", "guest": "Al", "share": 0.3, "nitrogen": 0}, "what": "one periodic stack of amorphous Ge₀.₇Al₀.₃O₁.₈₅ and GaN(0001), with two interfaces", "formula": "Al12Ga120Ge28H18N120O83", "method": "Quenched from the melt with the learned potential PET-MAD, and partly relaxed in r²SCAN with the channel's inner planes held. The barriers use this stack's line-up, HSE06 edges for the channel, and dielectric-dependent PBE0 edges for the vibrating glass. The channel is two mirrored halves, whose backs are capped with hydrogen and face each other across a gap.", "check_against_measurements": {"summary": "Barriers for holes were compared with 18 photoemission values from three groups, mostly of simple oxides on GaN. A change of insulator within one group's values was 0.63 eV off, against 1.03 eV for predicting no change, but among the metal oxides alone it was hardly better than predicting no change. Barriers for electrons failed the same check (1.6 eV off, no better than no change), and oxynitrides, the interface's own dipole and the other properties are unchecked.", "properties": {"barrier for holes": {"bar": "missed, with an error in a change of 0.63 eV, where 0.5 was allowed and predicting no change gives 1.03", "least_change_taken_as_resolved": "0.65 eV"}}, "failed": {"barrier for electrons": "an error in a change of 1.63 eV, against a bar of 0.50 and 1.60 for predicting no change"}}, "known_limit": "Against 12 measured cases on GaN and SiC, ten of this method's conduction edges were within about 0.8 eV, as often high as low. MgO's was about 3 eV too low, and that of an oxide of Al and Ti 1.5 eV too high. So a change in the barrier for electrons between insulators was no better than predicting none.", "caveats": ["By our own rule, a cell is partly crystallised if its cations' strongest Bragg peak is over half a perfect crystal's. Glassy ones have 0.15 to 0.4 of it, and some lie between.", "The hybrid's gaps of these glasses can miss those of real films by about 2 eV either way. Silica's is 9.9 eV against a measured 8.9 (Afanas'ev and Stesmans, 2000), and MgO's barriers on GaN are 2.3 eV for holes and 0.1 for electrons, against a measured 1.2 and 2.8 (Supardan and colleagues, 2019)."], "quench_ps": 14.1, "partly_crystallised": false, "strongest_bragg_peak_of_the_cations": 0.189, "barriers_ev": {"electrons": 1.639, "holes": 1.965}, "r2scan_gap_at_one_k_point_ev": 2.26, "largest_force_left_ev_angstrom": 0.187, "structure_from_learned_potential": {"lattice_angstrom": [[9.567, 5.524, 0.0], [-9.567, 5.524, 0.0], [0.0, 0.0, 46.36]], "sites_fractional": [["Ga", 0.0064, 0.5086, 0.6008], ["Ga", 0.1772, 0.841, 0.6023], ["Ga", 0.0052, 0.0056, 0.6003], ["Ga", 0.1705, 0.3422, 0.6052], ["Ga", 0.3419, 0.6708, 0.6029], ["Ga", 0.3354, 0.1663, 0.6069], ["Ga", 0.5025, 0.5012, 0.6061], ["Ga", 0.668, 0.8348, 0.6078], ["Ga", 0.5096, 0.0102, 0.6065], ["Ga", 0.6782, 0.3393, 0.6069], ["Ga", 0.837, 0.6774, 0.6065], ["Ga", 0.8432, 0.1703, 0.6056], ["N", 0.1755, 0.6745, 0.5895], ["N", 0.3419, 0.0068, 0.5906], ["N", 0.1708, 0.1751, 0.5915], ["N", 0.3367, 0.5019, 0.5901], ["N", 0.5057, 0.8419, 0.5916], ["N", 0.5054, 0.3321, 0.5935], ["N", 0.6684, 0.6704, 0.5921], ["N", 0.835, 0.9985, 0.5914], ["N", 0.6787, 0.1733, 0.5919], ["N", 0.8381, 0.5118, 0.5912], ["N", 0.0081, 0.8395, 0.5911], ["N", 0.0042, 0.339, 0.5905], ["Ga", 0.1686, 0.6679, 0.5481], ["Ga", 0.3354, 0.0016, 0.549], ["Ga", 0.1686, 0.1691, 0.5489], ["Ga", 0.3339, 0.4999, 0.5488], ["Ga", 0.5012, 0.8353, 0.5496], ["Ga", 0.501, 0.3331, 0.5505], ["Ga", 0.6664, 0.6674, 0.55], ["Ga", 0.8318, 0.9991, 0.5491], ["Ga", 0.6681, 0.1676, 0.5498], ["Ga", 0.8327, 0.5014, 0.5492], ["Ga", 0.0004, 0.8327, 0.5486], ["Ga", 0.0004, 0.3331, 0.5488], ["N", 0.0, 0.5, 0.5354], ["N", 0.1667, 0.8333, 0.5354], ["N", 0.0, 0.0, 0.5354], ["N", 0.1667, 0.3333, 0.5354], ["N", 0.3333, 0.6667, 0.5354], ["N", 0.3333, 0.1667, 0.5354], ["N", 0.5, 0.5, 0.5354], ["N", 0.6667, 0.8333, 0.5354], ["N", 0.5, 0.0, 0.5354], ["N", 0.6667, 0.3333, 0.5354], ["N", 0.8333, 0.6667, 0.5354], ["N", 0.8333, 0.1667, 0.5354], ["Ga", 0.0, 0.5, 0.4932], ["Ga", 0.1667, 0.8333, 0.4932], ["Ga", 0.0, 0.0, 0.4932], ["Ga", 0.1667, 0.3333, 0.4932], ["Ga", 0.3333, 0.6667, 0.4932], ["Ga", 0.3333, 0.1667, 0.4932], ["Ga", 0.5, 0.5, 0.4932], ["Ga", 0.6667, 0.8333, 0.4932], ["Ga", 0.5, 0.0, 0.4932], ["Ga", 0.6667, 0.3333, 0.4932], ["Ga", 0.8333, 0.6667, 0.4932], ["Ga", 0.8333, 0.1667, 0.4932], ["N", 0.1667, 0.6667, 0.4794], ["N", 0.3333, 1.0, 0.4794], ["N", 0.1667, 0.1667, 0.4794], ["N", 0.3333, 0.5, 0.4794], ["N", 0.5, 0.8333, 0.4794], ["N", 0.5, 0.3333, 0.4794], ["N", 0.6667, 0.6667, 0.4794], ["N", 0.8333, 1.0, 0.4794], ["N", 0.6667, 0.1667, 0.4794], ["N", 0.8333, 0.5, 0.4794], ["N", 0.0, 0.8333, 0.4794], ["N", 1.0, 0.3333, 0.4794], ["Ga", 0.1667, 0.6667, 0.4371], ["Ga", 0.3333, 1.0, 0.4371], ["Ga", 0.1667, 0.1667, 0.4371], ["Ga", 0.3333, 0.5, 0.4371], ["Ga", 0.5, 0.8333, 0.4371], ["Ga", 0.5, 0.3333, 0.4371], ["Ga", 0.6667, 0.6667, 0.4371], ["Ga", 0.8333, 1.0, 0.4371], ["Ga", 0.6667, 0.1667, 0.4371], ["Ga", 0.8333, 0.5, 0.4371], ["Ga", 0.0, 0.8333, 0.4371], ["Ga", 1.0, 0.3333, 0.4371], ["N", 0.0, 0.5, 0.4233], ["N", 0.1667, 0.8333, 0.4233], ["N", 0.0, 0.0, 0.4233], ["N", 0.1667, 0.3333, 0.4233], ["N", 0.3333, 0.6667, 0.4233], ["N", 0.3333, 0.1667, 0.4233], ["N", 0.5, 0.5, 0.4233], ["N", 0.6667, 0.8333, 0.4233], ["N", 0.5, 0.0, 0.4233], ["N", 0.6667, 0.3333, 0.4233], ["N", 0.8333, 0.6667, 0.4233], ["N", 0.8333, 0.1667, 0.4233], ["Ga", 0.0, 0.5, 0.3811], ["Ga", 0.1667, 0.8333, 0.3811], ["Ga", 0.0, 0.0, 0.3811], ["Ga", 0.1667, 0.3333, 0.3811], ["Ga", 0.3333, 0.6667, 0.3811], ["Ga", 0.3333, 0.1667, 0.3811], ["Ga", 0.5, 0.5, 0.3811], ["Ga", 0.6667, 0.8333, 0.3811], ["Ga", 0.5, 0.0, 0.3811], ["Ga", 0.6667, 0.3333, 0.3811], ["Ga", 0.8333, 0.6667, 0.3811], ["Ga", 0.8333, 0.1667, 0.3811], ["N", 0.1667, 0.6667, 0.3673], ["N", 0.3333, 1.0, 0.3673], ["N", 0.1667, 0.1667, 0.3673], ["N", 0.3333, 0.5, 0.3673], ["N", 0.5, 0.8333, 0.3673], ["N", 0.5, 0.3333, 0.3673], ["N", 0.6667, 0.6667, 0.3673], ["N", 0.8333, 1.0, 0.3673], ["N", 0.6667, 0.1667, 0.3673], ["N", 0.8333, 0.5, 0.3673], ["N", 0.0, 0.8333, 0.3673], ["N", 1.0, 0.3333, 0.3673], ["H", 0.3333, 1.0, 0.3453], ["H", 0.1667, 0.1667, 0.3453], ["H", 0.3333, 0.5, 0.3453], ["H", 0.5, 0.8333, 0.3453], ["H", 0.6667, 0.6667, 0.3453], ["H", 0.6667, 0.1667, 0.3453], ["H", 0.8333, 0.5, 0.3453], ["H", 0.0, 0.8333, 0.3453], ["H", 1.0, 0.3333, 0.3453], ["Ga", 0.0023, 0.4966, 0.0026], ["Ga", 0.1639, 0.8261, 0.0005], ["Ga", 0.002, 0.9965, 0.0013], ["Ga", 0.1717, 0.3263, 0.9984], ["Ga", 0.3327, 0.6633, 0.9983], ["Ga", 0.3331, 0.1624, 0.0009], ["Ga", 0.5066, 0.4974, 0.9994], ["Ga", 0.6712, 0.8365, 0.9985], ["Ga", 0.5051, 0.9942, 0.9973], ["Ga", 0.6657, 0.3277, 0.0016], ["Ga", 0.8297, 0.6611, 0.0014], ["Ga", 0.8339, 0.1596, 0.9995], ["N", 0.1664, 0.6633, 0.015], ["N", 0.3347, 0.9938, 0.0118], ["N", 0.1693, 0.162, 0.0148], ["N", 0.3371, 0.4966, 0.0121], ["N", 0.4996, 0.8292, 0.0129], ["N", 0.4996, 0.3273, 0.0148], ["N", 0.6672, 0.6679, 0.0137], ["N", 0.8389, 0.0001, 0.0148], ["N", 0.6671, 0.1607, 0.0143], ["N", 0.832, 0.4956, 0.0142], ["N", 0.9982, 0.826, 0.0146], ["N", 0.0042, 0.3284, 0.0131], ["Ga", 0.1674, 0.6667, 0.0564], ["Ga", 0.3343, 0.9992, 0.0551], ["Ga", 0.1671, 0.1664, 0.0562], ["Ga", 0.3338, 0.4997, 0.0548], ["Ga", 0.5, 0.833, 0.0549], ["Ga", 0.4999, 0.3329, 0.0563], ["Ga", 0.6664, 0.6675, 0.0557], ["Ga", 0.8338, 0.0, 0.0561], ["Ga", 0.6664, 0.165, 0.0558], ["Ga", 0.8331, 0.4996, 0.0564], ["Ga", 0.0, 0.8325, 0.0563], ["Ga", 0.0005, 0.3314, 0.0555], ["N", 0.0, 0.5, 0.0698], ["N", 0.1667, 0.8333, 0.0698], ["N", 0.0, 0.0, 0.0698], ["N", 0.1667, 0.3333, 0.0698], ["N", 0.3333, 0.6667, 0.0698], ["N", 0.3333, 0.1667, 0.0698], ["N", 0.5, 0.5, 0.0698], ["N", 0.6667, 0.8333, 0.0698], ["N", 0.5, 0.0, 0.0698], ["N", 0.6667, 0.3333, 0.0698], ["N", 0.8333, 0.6667, 0.0698], ["N", 0.8333, 0.1667, 0.0698], ["Ga", 0.0, 0.5, 0.112], ["Ga", 0.1667, 0.8333, 0.112], ["Ga", 0.0, 0.0, 0.112], ["Ga", 0.1667, 0.3333, 0.112], ["Ga", 0.3333, 0.6667, 0.112], ["Ga", 0.3333, 0.1667, 0.112], ["Ga", 0.5, 0.5, 0.112], ["Ga", 0.6667, 0.8333, 0.112], ["Ga", 0.5, 0.0, 0.112], ["Ga", 0.6667, 0.3333, 0.112], ["Ga", 0.8333, 0.6667, 0.112], ["Ga", 0.8333, 0.1667, 0.112], ["N", 0.1667, 0.6667, 0.1259], ["N", 0.3333, 1.0, 0.1259], ["N", 0.1667, 0.1667, 0.1259], ["N", 0.3333, 0.5, 0.1259], ["N", 0.5, 0.8333, 0.1259], ["N", 0.5, 0.3333, 0.1259], ["N", 0.6667, 0.6667, 0.1259], ["N", 0.8333, 1.0, 0.1259], ["N", 0.6667, 0.1667, 0.1259], ["N", 0.8333, 0.5, 0.1259], ["N", 0.0, 0.8333, 0.1259], ["N", 1.0, 0.3333, 0.1259], ["Ga", 0.1667, 0.6667, 0.1681], ["Ga", 0.3333, 1.0, 0.1681], ["Ga", 0.1667, 0.1667, 0.1681], ["Ga", 0.3333, 0.5, 0.1681], ["Ga", 0.5, 0.8333, 0.1681], ["Ga", 0.5, 0.3333, 0.1681], ["Ga", 0.6667, 0.6667, 0.1681], ["Ga", 0.8333, 1.0, 0.1681], ["Ga", 0.6667, 0.1667, 0.1681], ["Ga", 0.8333, 0.5, 0.1681], ["Ga", 0.0, 0.8333, 0.1681], ["Ga", 1.0, 0.3333, 0.1681], ["N", 0.0, 0.5, 0.1819], ["N", 0.1667, 0.8333, 0.1819], ["N", 0.0, 0.0, 0.1819], ["N", 0.1667, 0.3333, 0.1819], ["N", 0.3333, 0.6667, 0.1819], ["N", 0.3333, 0.1667, 0.1819], ["N", 0.5, 0.5, 0.1819], ["N", 0.6667, 0.8333, 0.1819], ["N", 0.5, 0.0, 0.1819], ["N", 0.6667, 0.3333, 0.1819], ["N", 0.8333, 0.6667, 0.1819], ["N", 0.8333, 0.1667, 0.1819], ["Ga", 0.0, 0.5, 0.2241], ["Ga", 0.1667, 0.8333, 0.2241], ["Ga", 0.0, 0.0, 0.2241], ["Ga", 0.1667, 0.3333, 0.2241], ["Ga", 0.3333, 0.6667, 0.2241], ["Ga", 0.3333, 0.1667, 0.2241], ["Ga", 0.5, 0.5, 0.2241], ["Ga", 0.6667, 0.8333, 0.2241], ["Ga", 0.5, 0.0, 0.2241], ["Ga", 0.6667, 0.3333, 0.2241], ["Ga", 0.8333, 0.6667, 0.2241], ["Ga", 0.8333, 0.1667, 0.2241], ["N", 0.1667, 0.6667, 0.2379], ["N", 0.3333, 1.0, 0.2379], ["N", 0.1667, 0.1667, 0.2379], ["N", 0.3333, 0.5, 0.2379], ["N", 0.5, 0.8333, 0.2379], ["N", 0.5, 0.3333, 0.2379], ["N", 0.6667, 0.6667, 0.2379], ["N", 0.8333, 1.0, 0.2379], ["N", 0.6667, 0.1667, 0.2379], ["N", 0.8333, 0.5, 0.2379], ["N", 0.0, 0.8333, 0.2379], ["N", 1.0, 0.3333, 0.2379], ["H", 0.3333, 1.0, 0.2599], ["H", 0.1667, 0.1667, 0.2599], ["H", 0.3333, 0.5, 0.2599], ["H", 0.5, 0.8333, 0.2599], ["H", 0.6667, 0.6667, 0.2599], ["H", 0.6667, 0.1667, 0.2599], ["H", 0.8333, 0.5, 0.2599], ["H", 0.0, 0.8333, 0.2599], ["H", 1.0, 0.3333, 0.2599], ["O", 0.0778, 0.9291, 0.6853], ["O", 0.5965, 0.7732, 0.7061], ["O", 0.9957, 0.0245, 0.8654], ["O", 0.3634, 0.7361, 0.7417], ["O", 0.1192, 0.7838, 0.9598], ["O", 0.3577, 0.8783, 0.8882], ["Al", 0.3442, 0.5115, 0.66], ["O", 0.2161, 0.7029, 0.6923], ["O", 0.5949, 0.0307, 0.846], ["O", 0.3583, 0.1704, 0.9597], ["Al", 0.5668, 0.709, 0.8886], ["O", 0.744, 0.4797, 0.913], ["Ge", 0.0903, 0.4249, 0.77], ["O", 0.5796, 0.4389, 0.7413], ["O", 0.5934, 0.8704, 0.9093], ["Ge", 0.9013, 0.6488, 0.7384], ["Al", 0.1496, 0.6722, 0.8186], ["O", 0.8964, 0.1569, 0.6423], ["Al", 0.6892, 0.0034, 0.9384], ["Ge", 0.5377, 0.951, 0.8834], ["Ge", 0.5754, 0.8659, 0.8243], ["O", 0.2465, 0.1065, 0.6422], ["O", 0.2588, 0.3012, 0.8605], ["O", 0.0332, 0.0371, 0.7422], ["O", 0.2162, 0.6435, 0.8495], ["O", 0.3426, 0.5255, 0.6962], ["O", 0.365, 0.0109, 0.6914], ["O", 0.3219, 0.6502, 0.6427], ["O", 0.8304, 0.4769, 0.7254], ["Ge", 0.4019, 0.691, 0.7791], ["O", 0.5102, 0.2278, 0.9115], ["O", 0.3572, 0.6073, 0.8947], ["O", 0.2143, 0.8445, 0.8073], ["O", 0.3785, 0.3885, 0.9169], ["O", 0.2931, 0.6617, 0.9609], ["O", 0.97, 0.5893, 0.822], ["Ge", 0.6739, 0.5573, 0.9358], ["O", 0.2159, 0.5873, 0.7909], ["Al", 0.5132, 0.1704, 0.946], ["Ge", 0.1797, 0.1254, 0.8715], ["O", 0.0362, 0.539, 0.6402], ["O", 0.823, 0.1747, 0.9596], ["O", 0.5196, 0.7992, 0.8595], ["Al", 0.8963, 0.9372, 0.897], ["O", 0.7023, 0.3209, 0.8598], ["Ge", 0.2578, 0.6939, 0.8847], ["O", 0.8477, 0.7586, 0.6424], ["O", 0.9715, 0.8363, 0.8239], ["O", 0.1243, 0.6387, 0.9091], ["Ge", 0.1559, 0.9537, 0.8186], ["Ge", 0.7637, 0.315, 0.7836], ["O", 0.7594, 0.8153, 0.8735], ["Al", 0.1426, 0.6397, 0.9459], ["Ge", 0.0161, 0.2713, 0.6674], ["Ge", 0.7454, 0.2021, 0.8445], ["O", 0.1984, 0.8336, 0.6432], ["O", 0.6782, 0.31, 0.9613], ["Al", 0.4456, 0.6458, 0.7208], ["O", 0.9578, 0.8334, 0.9114], ["Al", 0.8448, 0.338, 0.9492], ["O", 0.4849, 0.8667, 0.7926], ["O", 0.9387, 0.6303, 0.6785], ["Ge", 0.1878, 0.6576, 0.7275], ["Ge", 0.1441, 0.1625, 0.7663], ["O", 0.6568, 0.2274, 0.7544], ["Ge", 0.8347, 0.8487, 0.8391], ["Ge", 0.8371, 0.6001, 0.8056], ["Ge", 0.9906, 0.8259, 0.9468], ["Ge", 0.2381, 0.9825, 0.6661], ["Ge", 0.6794, 0.898, 0.6802], ["O", 0.033, 0.9823, 0.9631], ["O", 0.1738, 0.3693, 0.6458], ["O", 0.6536, 0.1143, 0.9011], ["O", 0.0683, 0.1997, 0.6936], ["O", 0.1375, 0.4816, 0.7348], ["O", 0.5023, 0.5427, 0.8647], ["O", 0.4497, 0.5829, 0.7573], ["O", 0.991, 0.49, 0.9619], ["O", 0.6057, 0.265, 0.6951], ["O", 0.7093, 0.4231, 0.7991], ["Al", 0.1898, 0.6773, 0.6567], ["O", 0.1163, 0.351, 0.9014], ["O", 0.6289, 0.8602, 0.6446], ["O", 0.8536, 0.7449, 0.7157], ["O", 0.8968, 0.2192, 0.8596], ["O", 0.1653, 0.0862, 0.7974], ["O", 0.7652, 0.197, 0.8077], ["O", 0.6562, 0.0406, 0.69], ["O", 0.699, 0.8866, 0.9618], ["O", 0.8689, 0.0692, 0.9127], ["O", 0.8327, 0.6717, 0.9599], ["O", 0.7547, 0.9214, 0.8183], ["Ge", 0.5316, 0.5456, 0.8281], ["O", 0.4748, 0.4962, 0.6438], ["Ge", 0.6534, 0.3448, 0.7288], ["O", 0.0773, 0.2702, 0.7803], ["Ge", 0.8876, 0.4647, 0.6648], ["O", 0.8542, 0.9284, 0.6841], ["O", 0.5568, 0.4696, 0.9634], ["O", 0.7257, 0.6486, 0.8263], ["O", 0.1824, 0.1123, 0.9097], ["O", 0.8616, 0.3346, 0.9113], ["Ge", 0.8985, 0.771, 0.6785], ["Al", 0.4512, 0.4198, 0.7653], ["Al", 0.0087, 0.0325, 0.7055], ["O", 0.1752, 0.2844, 0.9603], ["O", 0.8545, 0.6815, 0.7723], ["O", 0.739, 0.3725, 0.6446], ["O", 0.6346, 0.6644, 0.9177], ["O", 0.3042, 0.2756, 0.7522], ["O", 0.2422, 0.036, 0.8509], ["Ge", 0.2964, 0.425, 0.8887], ["O", 0.4955, 0.6722, 0.8118], ["O", 0.5295, 0.0249, 0.957], ["Ge", 0.6796, 0.3074, 0.8975], ["O", 0.9383, 0.4287, 0.7749], ["Ge", 0.5434, 0.0999, 0.6793], ["Ge", 0.9393, 0.2377, 0.8963], ["Ge", 0.2691, 0.2395, 0.9373], ["O", 0.5081, 0.0854, 0.6421], ["O", 0.9454, 0.367, 0.6842], ["O", 0.4595, 0.4154, 0.8032], ["O", 0.083, 0.7156, 0.7429]]}, "structure_after_r2scan": {"lattice_angstrom": [[9.567, 5.524, 0.0], [-9.567, 5.524, 0.0], [0.0, 0.0, 46.36]], "sites_fractional": [["Ga", 0.002, 0.5066, 0.6007], ["Ga", 0.1727, 0.8391, 0.6023], ["Ga", 0.0028, 0.0047, 0.6014], ["Ga", 0.1668, 0.3409, 0.6051], ["Ga", 0.3387, 0.6701, 0.6033], ["Ga", 0.33, 0.1632, 0.6072], ["Ga", 0.4988, 0.5003, 0.6068], ["Ga", 0.6651, 0.8349, 0.6079], ["Ga", 0.5054, 0.0089, 0.6062], ["Ga", 0.6734, 0.3371, 0.6066], ["Ga", 0.8337, 0.6775, 0.6062], ["Ga", 0.8397, 0.1688, 0.6053], ["N", 0.172, 0.6728, 0.5897], ["N", 0.3374, 0.0049, 0.5906], ["N", 0.1678, 0.1742, 0.5915], ["N", 0.3336, 0.5015, 0.5903], ["N", 0.5021, 0.8406, 0.5916], ["N", 0.5007, 0.3308, 0.5938], ["N", 0.6643, 0.6692, 0.5922], ["N", 0.8327, 0.9976, 0.5915], ["N", 0.6749, 0.1717, 0.5918], ["N", 0.8341, 0.5105, 0.5913], ["N", 0.0049, 0.8388, 0.591], ["N", 0.0011, 0.3379, 0.5904], ["Ga", 0.1683, 0.6678, 0.5482], ["Ga", 0.3349, 0.0015, 0.549], ["Ga", 0.168, 0.1687, 0.5491], ["Ga", 0.3336, 0.5, 0.549], ["Ga", 0.5007, 0.8351, 0.5497], ["Ga", 0.5, 0.3329, 0.5506], ["Ga", 0.6657, 0.6671, 0.5501], ["Ga", 0.8317, 0.9989, 0.5492], ["Ga", 0.6677, 0.1674, 0.5497], ["Ga", 0.8321, 0.5014, 0.5492], ["Ga", 0.0001, 0.833, 0.5486], ["Ga", 0.0002, 0.333, 0.5487], ["N", 0.0, 0.5, 0.5354], ["N", 0.1667, 0.8333, 0.5354], ["N", 0.0, 0.0, 0.5354], ["N", 0.1667, 0.3333, 0.5354], ["N", 0.3333, 0.6667, 0.5354], ["N", 0.3333, 0.1667, 0.5354], ["N", 0.5, 0.5, 0.5354], ["N", 0.6667, 0.8333, 0.5354], ["N", 0.5, 0.0, 0.5354], ["N", 0.6667, 0.3333, 0.5354], ["N", 0.8333, 0.6667, 0.5354], ["N", 0.8333, 0.1667, 0.5354], ["Ga", 0.0, 0.5, 0.4932], ["Ga", 0.1667, 0.8333, 0.4932], ["Ga", 0.0, 0.0, 0.4932], ["Ga", 0.1667, 0.3333, 0.4932], ["Ga", 0.3333, 0.6667, 0.4932], ["Ga", 0.3333, 0.1667, 0.4932], ["Ga", 0.5, 0.5, 0.4932], ["Ga", 0.6667, 0.8333, 0.4932], ["Ga", 0.5, 0.0, 0.4932], ["Ga", 0.6667, 0.3333, 0.4932], ["Ga", 0.8333, 0.6667, 0.4932], ["Ga", 0.8333, 0.1667, 0.4932], ["N", 0.1667, 0.6667, 0.4794], ["N", 0.3333, 1.0, 0.4794], ["N", 0.1667, 0.1667, 0.4794], ["N", 0.3333, 0.5, 0.4794], ["N", 0.5, 0.8333, 0.4794], ["N", 0.5, 0.3333, 0.4794], ["N", 0.6667, 0.6667, 0.4794], ["N", 0.8333, 1.0, 0.4794], ["N", 0.6667, 0.1667, 0.4794], ["N", 0.8333, 0.5, 0.4794], ["N", 0.0, 0.8333, 0.4794], ["N", 1.0, 0.3333, 0.4794], ["Ga", 0.1667, 0.6667, 0.4371], ["Ga", 0.3333, 1.0, 0.4371], ["Ga", 0.1667, 0.1667, 0.4371], ["Ga", 0.3333, 0.5, 0.4371], ["Ga", 0.5, 0.8333, 0.4371], ["Ga", 0.5, 0.3333, 0.4371], ["Ga", 0.6667, 0.6667, 0.4371], ["Ga", 0.8333, 1.0, 0.4371], ["Ga", 0.6667, 0.1667, 0.4371], ["Ga", 0.8333, 0.5, 0.4371], ["Ga", 0.0, 0.8333, 0.4371], ["Ga", 1.0, 0.3333, 0.4371], ["N", 0.0, 0.5, 0.4233], ["N", 0.1667, 0.8333, 0.4233], ["N", 0.0, 0.0, 0.4233], ["N", 0.1667, 0.3333, 0.4233], ["N", 0.3333, 0.6667, 0.4233], ["N", 0.3333, 0.1667, 0.4233], ["N", 0.5, 0.5, 0.4233], ["N", 0.6667, 0.8333, 0.4233], ["N", 0.5, 0.0, 0.4233], ["N", 0.6667, 0.3333, 0.4233], ["N", 0.8333, 0.6667, 0.4233], ["N", 0.8333, 0.1667, 0.4233], ["Ga", 0.0, 0.5, 0.3811], ["Ga", 0.1667, 0.8333, 0.3811], ["Ga", 0.0, 0.0, 0.3811], ["Ga", 0.1667, 0.3333, 0.3811], ["Ga", 0.3333, 0.6667, 0.3811], ["Ga", 0.3333, 0.1667, 0.3811], ["Ga", 0.5, 0.5, 0.3811], ["Ga", 0.6667, 0.8333, 0.3811], ["Ga", 0.5, 0.0, 0.3811], ["Ga", 0.6667, 0.3333, 0.3811], ["Ga", 0.8333, 0.6667, 0.3811], ["Ga", 0.8333, 0.1667, 0.3811], ["N", 0.1667, 0.6667, 0.3673], ["N", 0.3333, 1.0, 0.3673], ["N", 0.1667, 0.1667, 0.3673], ["N", 0.3333, 0.5, 0.3673], ["N", 0.5, 0.8333, 0.3673], ["N", 0.5, 0.3333, 0.3673], ["N", 0.6667, 0.6667, 0.3673], ["N", 0.8333, 1.0, 0.3673], ["N", 0.6667, 0.1667, 0.3673], ["N", 0.8333, 0.5, 0.3673], ["N", 0.0, 0.8333, 0.3673], ["N", 1.0, 0.3333, 0.3673], ["H", 0.3333, 1.0, 0.3453], ["H", 0.1667, 0.1667, 0.3453], ["H", 0.3333, 0.5, 0.3453], ["H", 0.5, 0.8333, 0.3453], ["H", 0.6667, 0.6667, 0.3453], ["H", 0.6667, 0.1667, 0.3453], ["H", 0.8333, 0.5, 0.3453], ["H", 0.0, 0.8333, 0.3453], ["H", 1.0, 0.3333, 0.3453], ["Ga", 0.9979, 0.4947, 0.0025], ["Ga", 0.1598, 0.8254, 0.0002], ["Ga", 0.0008, 0.9977, 0.0014], ["Ga", 0.1683, 0.3264, 0.9993], ["Ga", 0.3282, 0.6626, 0.9977], ["Ga", 0.3312, 0.163, 0.0018], ["Ga", 0.504, 0.498, 0.9995], ["Ga", 0.6669, 0.8342, 0.9994], ["Ga", 0.5025, 0.9951, 0.9977], ["Ga", 0.6643, 0.3287, 0.0022], ["Ga", 0.8275, 0.6628, 0.0014], ["Ga", 0.831, 0.1593, 0.9999], ["N", 0.1623, 0.6628, 0.0147], ["N", 0.3317, 0.9931, 0.0118], ["N", 0.1675, 0.162, 0.0153], ["N", 0.3347, 0.4975, 0.0121], ["N", 0.4952, 0.8287, 0.0129], ["N", 0.4982, 0.3287, 0.0149], ["N", 0.6648, 0.6669, 0.0141], ["N", 0.836, 0.9989, 0.0146], ["N", 0.6642, 0.1606, 0.0146], ["N", 0.8303, 0.4973, 0.0142], ["N", 0.9961, 0.827, 0.0146], ["N", 0.0009, 0.3279, 0.0134], ["Ga", 0.1669, 0.6667, 0.0562], ["Ga", 0.3338, 0.9988, 0.0553], ["Ga", 0.1667, 0.1664, 0.0566], ["Ga", 0.3337, 0.5001, 0.0549], ["Ga", 0.499, 0.8328, 0.055], ["Ga", 0.4998, 0.3333, 0.0565], ["Ga", 0.6661, 0.6672, 0.056], ["Ga", 0.8336, 0.0001, 0.0561], ["Ga", 0.6661, 0.165, 0.0561], ["Ga", 0.833, 0.5001, 0.0565], ["Ga", 0.9997, 0.8326, 0.0563], ["Ga", 0.0002, 0.3317, 0.0558], ["N", 0.0, 0.5, 0.0698], ["N", 0.1667, 0.8333, 0.0698], ["N", 0.0, 0.0, 0.0698], ["N", 0.1667, 0.3333, 0.0698], ["N", 0.3333, 0.6667, 0.0698], ["N", 0.3333, 0.1667, 0.0698], ["N", 0.5, 0.5, 0.0698], ["N", 0.6667, 0.8333, 0.0698], ["N", 0.5, 0.0, 0.0698], ["N", 0.6667, 0.3333, 0.0698], ["N", 0.8333, 0.6667, 0.0698], ["N", 0.8333, 0.1667, 0.0698], ["Ga", 0.0, 0.5, 0.112], ["Ga", 0.1667, 0.8333, 0.112], ["Ga", 0.0, 0.0, 0.112], ["Ga", 0.1667, 0.3333, 0.112], ["Ga", 0.3333, 0.6667, 0.112], ["Ga", 0.3333, 0.1667, 0.112], ["Ga", 0.5, 0.5, 0.112], ["Ga", 0.6667, 0.8333, 0.112], ["Ga", 0.5, 0.0, 0.112], ["Ga", 0.6667, 0.3333, 0.112], ["Ga", 0.8333, 0.6667, 0.112], ["Ga", 0.8333, 0.1667, 0.112], ["N", 0.1667, 0.6667, 0.1259], ["N", 0.3333, 1.0, 0.1259], ["N", 0.1667, 0.1667, 0.1259], ["N", 0.3333, 0.5, 0.1259], ["N", 0.5, 0.8333, 0.1259], ["N", 0.5, 0.3333, 0.1259], ["N", 0.6667, 0.6667, 0.1259], ["N", 0.8333, 1.0, 0.1259], ["N", 0.6667, 0.1667, 0.1259], ["N", 0.8333, 0.5, 0.1259], ["N", 0.0, 0.8333, 0.1259], ["N", 1.0, 0.3333, 0.1259], ["Ga", 0.1667, 0.6667, 0.1681], ["Ga", 0.3333, 1.0, 0.1681], ["Ga", 0.1667, 0.1667, 0.1681], ["Ga", 0.3333, 0.5, 0.1681], ["Ga", 0.5, 0.8333, 0.1681], ["Ga", 0.5, 0.3333, 0.1681], ["Ga", 0.6667, 0.6667, 0.1681], ["Ga", 0.8333, 1.0, 0.1681], ["Ga", 0.6667, 0.1667, 0.1681], ["Ga", 0.8333, 0.5, 0.1681], ["Ga", 0.0, 0.8333, 0.1681], ["Ga", 1.0, 0.3333, 0.1681], ["N", 0.0, 0.5, 0.1819], ["N", 0.1667, 0.8333, 0.1819], ["N", 0.0, 0.0, 0.1819], ["N", 0.1667, 0.3333, 0.1819], ["N", 0.3333, 0.6667, 0.1819], ["N", 0.3333, 0.1667, 0.1819], ["N", 0.5, 0.5, 0.1819], ["N", 0.6667, 0.8333, 0.1819], ["N", 0.5, 0.0, 0.1819], ["N", 0.6667, 0.3333, 0.1819], ["N", 0.8333, 0.6667, 0.1819], ["N", 0.8333, 0.1667, 0.1819], ["Ga", 0.0, 0.5, 0.2241], ["Ga", 0.1667, 0.8333, 0.2241], ["Ga", 0.0, 0.0, 0.2241], ["Ga", 0.1667, 0.3333, 0.2241], ["Ga", 0.3333, 0.6667, 0.2241], ["Ga", 0.3333, 0.1667, 0.2241], ["Ga", 0.5, 0.5, 0.2241], ["Ga", 0.6667, 0.8333, 0.2241], ["Ga", 0.5, 0.0, 0.2241], ["Ga", 0.6667, 0.3333, 0.2241], ["Ga", 0.8333, 0.6667, 0.2241], ["Ga", 0.8333, 0.1667, 0.2241], ["N", 0.1667, 0.6667, 0.2379], ["N", 0.3333, 1.0, 0.2379], ["N", 0.1667, 0.1667, 0.2379], ["N", 0.3333, 0.5, 0.2379], ["N", 0.5, 0.8333, 0.2379], ["N", 0.5, 0.3333, 0.2379], ["N", 0.6667, 0.6667, 0.2379], ["N", 0.8333, 1.0, 0.2379], ["N", 0.6667, 0.1667, 0.2379], ["N", 0.8333, 0.5, 0.2379], ["N", 0.0, 0.8333, 0.2379], ["N", 1.0, 0.3333, 0.2379], ["H", 0.3333, 1.0, 0.2599], ["H", 0.1667, 0.1667, 0.2599], ["H", 0.3333, 0.5, 0.2599], ["H", 0.5, 0.8333, 0.2599], ["H", 0.6667, 0.6667, 0.2599], ["H", 0.6667, 0.1667, 0.2599], ["H", 0.8333, 0.5, 0.2599], ["H", 0.0, 0.8333, 0.2599], ["H", 1.0, 0.3333, 0.2599], ["O", 0.0613, 0.9218, 0.6858], ["O", 0.5708, 0.7715, 0.706], ["O", 0.9835, 0.0621, 0.873], ["O", 0.325, 0.7157, 0.7411], ["O", 0.1071, 0.7805, 0.9593], ["O", 0.3186, 0.8625, 0.8878], ["Al", 0.335, 0.5083, 0.6604], ["O", 0.1828, 0.6852, 0.6923], ["O", 0.5273, 0.0068, 0.8407], ["O", 0.3574, 0.1746, 0.9607], ["Al", 0.5405, 0.7021, 0.8877], ["O", 0.7389, 0.4978, 0.9127], ["Ge", 0.0485, 0.4074, 0.7711], ["O", 0.5444, 0.42, 0.7409], ["O", 0.5547, 0.8628, 0.9098], ["Ge", 0.8713, 0.6353, 0.7377], ["Al", 0.1078, 0.662, 0.8185], ["O", 0.8898, 0.1547, 0.6421], ["Al", 0.6663, 0.9833, 0.9394], ["Ge", 0.4973, 0.9332, 0.8812], ["Ge", 0.5272, 0.8584, 0.8226], ["O", 0.2318, 0.0975, 0.6419], ["O", 0.2426, 0.304, 0.8631], ["O", 0.0037, 0.0271, 0.7425], ["O", 0.1738, 0.6269, 0.849], ["O", 0.3218, 0.5182, 0.6964], ["O", 0.3491, 0.9982, 0.6909], ["O", 0.314, 0.6484, 0.6431], ["O", 0.8009, 0.463, 0.7256], ["Ge", 0.3602, 0.672, 0.7787], ["O", 0.5149, 0.2305, 0.9123], ["O", 0.3246, 0.5963, 0.8937], ["O", 0.174, 0.8357, 0.8091], ["O", 0.356, 0.3901, 0.9187], ["O", 0.2796, 0.6581, 0.9607], ["O", 0.929, 0.5885, 0.823], ["Ge", 0.6669, 0.572, 0.9359], ["O", 0.1738, 0.5729, 0.7906], ["Al", 0.5113, 0.1757, 0.9469], ["Ge", 0.163, 0.1274, 0.8744], ["O", 0.025, 0.5357, 0.6401], ["O", 0.8127, 0.1666, 0.9604], ["O", 0.4921, 0.7912, 0.8591], ["Al", 0.8657, 0.9274, 0.8959], ["O", 0.6821, 0.3304, 0.8585], ["Ge", 0.2204, 0.679, 0.8838], ["O", 0.8435, 0.7619, 0.6416], ["O", 0.9401, 0.8567, 0.8242], ["O", 0.0928, 0.622, 0.9096], ["Ge", 0.1241, 0.9536, 0.8191], ["Ge", 0.7222, 0.2902, 0.7849], ["O", 0.7368, 0.8163, 0.8705], ["Al", 0.1273, 0.6338, 0.9459], ["Ge", 0.0084, 0.2688, 0.6673], ["Ge", 0.6911, 0.1776, 0.848], ["O", 0.1846, 0.8268, 0.6433], ["O", 0.6743, 0.312, 0.9621], ["Al", 0.4216, 0.6411, 0.7209], ["O", 0.9406, 0.8367, 0.9109], ["Al", 0.8349, 0.3278, 0.9489], ["O", 0.4367, 0.8478, 0.7904], ["O", 0.912, 0.6181, 0.6786], ["Ge", 0.1505, 0.6351, 0.7271], ["Ge", 0.1128, 0.156, 0.7663], ["O", 0.6263, 0.2108, 0.7538], ["Ge", 0.7784, 0.8234, 0.834], ["Ge", 0.7932, 0.5758, 0.8035], ["Ge", 0.9844, 0.8313, 0.9458], ["Ge", 0.221, 0.974, 0.6662], ["Ge", 0.6634, 0.8945, 0.6804], ["O", 0.035, 0.9874, 0.9631], ["O", 0.1666, 0.367, 0.6458], ["O", 0.6308, 0.1074, 0.8862], ["O", 0.0577, 0.1933, 0.6931], ["O", 0.0953, 0.4595, 0.7356], ["O", 0.4913, 0.5451, 0.8644], ["O", 0.427, 0.5784, 0.7574], ["O", 0.9794, 0.4821, 0.9619], ["O", 0.5812, 0.2566, 0.6947], ["O", 0.6651, 0.4019, 0.7979], ["Al", 0.1793, 0.672, 0.6564], ["O", 0.0769, 0.332, 0.9037], ["O", 0.6189, 0.8561, 0.6445], ["O", 0.8288, 0.7349, 0.715], ["O", 0.8637, 0.2137, 0.8571], ["O", 0.1576, 0.0877, 0.7956], ["O", 0.7196, 0.1777, 0.8101], ["O", 0.6447, 0.0404, 0.6895], ["O", 0.6829, 0.8707, 0.9621], ["O", 0.8225, 0.049, 0.913], ["O", 0.8243, 0.6813, 0.9599], ["O", 0.7029, 0.9042, 0.8152], ["Ge", 0.4889, 0.5332, 0.8276], ["O", 0.4679, 0.4962, 0.6444], ["Ge", 0.6244, 0.3313, 0.7289], ["O", 0.0351, 0.2519, 0.7813], ["Ge", 0.8757, 0.4584, 0.6646], ["O", 0.8363, 0.9225, 0.6846], ["O", 0.5483, 0.4766, 0.9626], ["O", 0.6869, 0.6381, 0.8223], ["O", 0.1931, 0.1087, 0.9114], ["O", 0.8257, 0.3123, 0.9109], ["Ge", 0.8818, 0.7646, 0.6783], ["Al", 0.419, 0.4106, 0.7646], ["Al", 0.991, 0.0262, 0.7056], ["O", 0.1642, 0.2797, 0.9615], ["O", 0.8197, 0.666, 0.7712], ["O", 0.7275, 0.3613, 0.6446], ["O", 0.6254, 0.6754, 0.9166], ["O", 0.2648, 0.2794, 0.7509], ["O", 0.2083, 0.0314, 0.8518], ["Ge", 0.2561, 0.413, 0.8922], ["O", 0.4422, 0.6544, 0.8128], ["O", 0.526, 0.0263, 0.9565], ["Ge", 0.6765, 0.3323, 0.8963], ["O", 0.8982, 0.4127, 0.7776], ["Ge", 0.5276, 0.0941, 0.6787], ["Ge", 0.9054, 0.2119, 0.8932], ["Ge", 0.2599, 0.2355, 0.9389], ["O", 0.4946, 0.0792, 0.6417], ["O", 0.9351, 0.3623, 0.684], ["O", 0.4217, 0.4036, 0.8027], ["O", 0.0515, 0.699, 0.7429]]}, "definitions": "The barrier for holes is the channel's valence edge less the insulator's, and that for electrons is the insulator's conduction edge less the channel's. By our own rule, the glass's valence edge passes over one filled level for every 20 anions, which in oxides usually puts it 0.2 to 0.7 eV under the highest, and with nitrogen can put it further. Its conduction edge passes over up to as many empty levels that are spread over fewer than ten atoms.", "run_times": ["r²SCAN and HSE06 on the channel's crystal (4 atoms): 11 s on 16 vCPUs (Intel Xeon).", "melt, quench and vibrations of the glass with PET-MAD, 6 runs (114 atoms): 1,152 to 2,386 s each on 4 vCPUs (AMD EPYC, Intel Xeon).", "r²SCAN relaxation of the glass in the DFT code, 6 runs (114 atoms): 178 to 1,010 s each on 16 vCPUs (Intel Xeon).", "levels of the glass in the DFT code, once with HSE06 and twice with dielectric-dependent PBE0, 6 runs (114 atoms): 486 to 1,150 s each on 16 vCPUs (AMD EPYC, Intel Xeon).", "melt and quench of the insulator on the channel with PET-MAD, 10 runs (291 atoms): 1,001 to 6,511 s each on 16 vCPUs (AMD EPYC, Intel Xeon).", "r²SCAN relaxation of the stack in the DFT code, 10 runs (381 atoms): 354 to 952 s each on 16 vCPUs (AMD EPYC, Intel Xeon)."]}